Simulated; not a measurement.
{"material": "amorphous Ti₀.₆Nb₀.₄O₂.₂ on InGaAs₂", "family": "amorphous insulators on silicon, germanium and other cubic channels", "design": {"channel": "InGaAs2", "host": "Ti", "guest": "Nb", "share": 0.4, "nitrogen": 0}, "what": "one periodic stack of amorphous Ti₀.₆Nb₀.₄O₂.₂ and InGaAs₂(001), with two interfaces", "formula": "Ga24In24Nb18Ti27As40O111", "method": "A stack is periodic, with two abrupt interfaces on InGaAs₂(001), and has no native oxide, interlayer, hydrogen or fixed charge. Both of the channel's faces end in Ga and In. The insulator has just enough extra anions to take the electrons of the faces' cut bonds. The channel is an unstrained, ordered cell of eight atoms, and not a random alloy. The insulator was melted and quenched between the faces by the learned potential PET-MAD, with every mass set to 25 u, under restraints that keep the channel whole, its back bonds free of anions, the anions apart and the film unpolarised. Then r²SCAN relaxed it for up to about eight steps at one k-point, with the channel's inner planes held, and lined up the two sides by the potentials at their atoms. The insulator's edges are medians over 6 cells of the glass alone, which PET-MAD quenched and r²SCAN relaxed. They are from PBE0 with 1/ε∞ of exact exchange, in one snapshot of PET-MAD's zero-point and 300 K vibrations. The channel's edges are HSE06's at r²SCAN's lattice, with the valence edge raised as spin–orbit coupling raises r²SCAN's. The code is our DFT code, but for the channel's lattice and spin–orbit shift and the glass's ε∞, which are VASP's.", "check_against_measurements": {"summary": "This method failed its check, against internal photoemission from one group on 12 channels and photoemission from seven groups on silicon. Between channels, a change in the insulator's conduction edge over the channel's valence edge was 0.68 eV off (root mean square), where 0.5 was allowed and predicting no change gives 0.70. A change of insulator was 0.69 eV off for electrons, against 0.64, and 0.87 for holes, against 0.92. Without silica, both were about twice as far off as predicting no change. Against internal photoemission, the conduction edges of insulators other than silica lay 0.5 eV too low on silicon, on average, and 0.5 eV too high on germanium. Barriers for holes were 0.7 eV too high on average, and Al₂O₃'s and HfO₂'s on silicon 0.9 to 2.3 eV too high. Nine of the alloy channels weren't compared, SiGe among them. The channel's gap, which the barrier for electrons subtracts, is unchecked, as are the density, the permittivity and the bonds.", "properties": {}}, "caveats": ["The potential feels no long-range field, and it sets where the ions near the interface end up, and so the interface's dipole. Melting eight pairs again in r²SCAN moved their mean barriers by up to 0.7 eV, and the standard errors leave that out.", "A stack has a gap if r²SCAN gives it over 0.3 eV at its one k-point. The others are averaged in, and the mean is unsound if they are the majority.", "By our own rule, a cell is partly crystallised if its cations' strongest Bragg peak is over half a perfect crystal's. Glassy ones have 0.15 to 0.4 of it, and some lie between.", "The hybrid's gaps of these glasses can miss those of real films by about 2 eV either way. Silica's is 9.9 eV against a measured 8.9 (Afanas'ev and Stesmans, 2000)."], "this_stack": {"electron_barrier_ev": 1.284, "hole_barrier_ev": 3.197, "r2scan_gap_at_one_k_point_ev": 1.236}, "mean_of_all_stacks": {"electron_barrier_ev": 1.382, "hole_barrier_ev": 3.1, "percent_with_a_gap": 100.0}, "partly_crystallised": false, "strongest_bragg_peak_of_the_cations": 0.328, "mean_atom_of_the_channel_faces": {"bonds_to_insulator_anions": 2.062, "bonds_to_insulator_cations": 0.188, "bonds_along_the_face": 0.0, "share_with_under_four_bonds": 0.062}, "largest_force_left_ev_angstrom": 0.131, "quench_ps": 13.8, "structure_from_learned_potential": {"lattice_angstrom": [[11.782, 0.0, 0.0], [0.0, 11.782, 0.0], [0.0, 0.0, 35.51]], "sites_fractional": [["Ga", 0.9588, 0.9666, 0.4006], ["In", 0.2728, 0.2606, 0.4099], ["Ga", 0.0039, 0.5197, 0.414], ["In", 0.225, 0.719, 0.4286], ["Ga", 0.5063, 0.0027, 0.4054], ["In", 0.7059, 0.2293, 0.4269], ["Ga", 0.4778, 0.4828, 0.4082], ["In", 0.7511, 0.7691, 0.4211], ["As", 0.1097, 0.3722, 0.3757], ["As", 0.3832, 0.1231, 0.3672], ["As", 0.1211, 0.8627, 0.377], ["As", 0.3735, 0.6334, 0.3756], ["As", 0.6146, 0.3645, 0.3739], ["As", 0.8708, 0.1389, 0.3776], ["As", 0.6229, 0.8698, 0.37], ["As", 0.8789, 0.6362, 0.3741], ["Ga", 0.9968, 0.2513, 0.3331], ["In", 0.2431, 0.9922, 0.3315], ["Ga", 0.999, 0.748, 0.3322], ["In", 0.2463, 0.4988, 0.3334], ["Ga", 0.5018, 0.2497, 0.3297], ["In", 0.7528, 0.0043, 0.3316], ["Ga", 0.4966, 0.7499, 0.3323], ["In", 0.7519, 0.5005, 0.3338], ["As", 0.1151, 0.125, 0.2903], ["As", 0.385, 0.375, 0.2903], ["As", 0.1151, 0.625, 0.2903], ["As", 0.385, 0.875, 0.2903], ["As", 0.6151, 0.125, 0.2903], ["As", 0.885, 0.375, 0.2903], ["As", 0.6151, 0.625, 0.2903], ["As", 0.885, 0.875, 0.2903], ["Ga", 0.0, 0.0, 0.2488], ["In", 0.25, 0.25, 0.2488], ["Ga", 0.0, 0.5, 0.2488], ["In", 0.25, 0.75, 0.2488], ["Ga", 0.5, 0.0, 0.2488], ["In", 0.75, 0.25, 0.2488], ["Ga", 0.5, 0.5, 0.2488], ["In", 0.75, 0.75, 0.2488], ["As", 0.1151, 0.375, 0.2074], ["As", 0.385, 0.125, 0.2074], ["As", 0.1151, 0.875, 0.2074], ["As", 0.385, 0.625, 0.2074], ["As", 0.6151, 0.375, 0.2074], ["As", 0.885, 0.125, 0.2074], ["As", 0.6151, 0.875, 0.2074], ["As", 0.885, 0.625, 0.2074], ["Ga", 0.0, 0.25, 0.1659], ["In", 0.25, 0.0, 0.1659], ["Ga", 0.0, 0.75, 0.1659], ["In", 0.25, 0.5, 0.1659], ["Ga", 0.5, 0.25, 0.1659], ["In", 0.75, 0.0, 0.1659], ["Ga", 0.5, 0.75, 0.1659], ["In", 0.75, 0.5, 0.1659], ["As", 0.1151, 0.125, 0.1244], ["As", 0.385, 0.375, 0.1244], ["As", 0.1151, 0.625, 0.1244], ["As", 0.385, 0.875, 0.1244], ["As", 0.6151, 0.125, 0.1244], ["As", 0.885, 0.375, 0.1244], ["As", 0.6151, 0.625, 0.1244], ["As", 0.885, 0.875, 0.1244], ["Ga", 0.9945, 0.9978, 0.0836], ["In", 0.2483, 0.2574, 0.083], ["Ga", 0.0024, 0.4972, 0.0827], ["In", 0.2562, 0.7445, 0.0811], ["Ga", 0.5019, 0.9977, 0.0853], ["In", 0.748, 0.2518, 0.0806], ["Ga", 0.5052, 0.4952, 0.0808], ["In", 0.757, 0.7434, 0.0803], ["As", 0.1233, 0.3809, 0.0387], ["As", 0.3888, 0.1262, 0.0438], ["As", 0.0993, 0.8616, 0.0446], ["As", 0.3915, 0.6158, 0.038], ["As", 0.6274, 0.3826, 0.0353], ["As", 0.8772, 0.1145, 0.0399], ["As", 0.6198, 0.8872, 0.0436], ["As", 0.879, 0.5963, 0.0398], ["Ga", 0.9966, 0.2477, 0.0047], ["In", 0.2149, 0.0214, 0.0168], ["Ga", 0.0051, 0.7089, 0.0001], ["In", 0.2337, 0.5249, 0.9914], ["Ga", 0.5138, 0.2382, 0.0025], ["In", 0.7268, 0.0163, 0.9928], ["Ga", 0.5245, 0.7451, 0.0053], ["In", 0.7964, 0.4522, 0.9804], ["Ti", 0.4773, 0.1642, 0.4826], ["O", 0.9978, 0.5119, 0.6767], ["O", 0.6554, 0.1859, 0.8813], ["O", 0.3642, 0.0907, 0.6812], ["O", 0.1364, 0.6231, 0.5314], ["O", 0.8604, 0.7943, 0.8147], ["Ti", 0.5553, 0.2223, 0.8406], ["O", 0.7833, 0.5569, 0.5984], ["O", 0.5955, 0.4621, 0.621], ["Nb", 0.3987, 0.0058, 0.7235], ["O", 0.8666, 0.8955, 0.4307], ["O", 0.1029, 0.1345, 0.981], ["O", 0.6095, 0.7614, 0.7078], ["O", 0.8197, 0.5939, 0.9483], ["O", 0.7107, 0.9793, 0.7558], ["O", 0.1005, 0.6034, 0.4441], ["Ti", 0.2287, 0.8085, 0.8548], ["Ti", 0.1104, 0.4707, 0.5091], ["O", 0.721, 0.5809, 0.6746], ["O", 0.5105, 0.3092, 0.4802], ["Ti", 0.142, 0.0817, 0.7721], ["Ti", 0.348, 0.3393, 0.9153], ["O", 0.1787, 0.9763, 0.8912], ["O", 0.4488, 0.317, 0.8119], ["O", 0.9073, 0.795, 0.9719], ["O", 0.6813, 0.9266, 0.5298], ["O", 0.3336, 0.6707, 0.7542], ["O", 0.334, 0.9843, 0.6146], ["O", 0.4581, 0.9837, 0.5015], ["Ti", 0.6734, 0.9544, 0.6384], ["Ti", 0.1096, 0.4375, 0.6453], ["O", 0.7506, 0.2524, 0.4826], ["O", 0.2413, 0.5278, 0.6489], ["Nb", 0.8797, 0.0639, 0.5892], ["Ti", 0.4839, 0.9477, 0.8525], ["O", 0.3154, 0.7693, 0.4817], ["Ti", 0.7743, 0.8526, 0.8538], ["Nb", 0.0313, 0.0023, 0.861], ["O", 0.4784, 0.8756, 0.7525], ["O", 0.7509, 0.6511, 0.469], ["O", 0.4065, 0.211, 0.6103], ["O", 0.6886, 0.375, 0.9371], ["O", 0.2389, 0.6748, 0.8303], ["O", 0.1211, 0.3105, 0.6722], ["O", 0.8862, 0.6891, 0.6402], ["O", 0.7744, 0.0939, 0.6313], ["Nb", 0.603, 0.2563, 0.9256], ["O", 0.2227, 0.2087, 0.7949], ["O", 0.0202, 0.116, 0.9024], ["O", 0.2418, 0.416, 0.5353], ["O", 0.5488, 0.9804, 0.6673], ["O", 0.2125, 0.8751, 0.5633], ["O", 0.5841, 0.1399, 0.5254], ["O", 0.4061, 0.5066, 0.495], ["O", 0.4869, 0.8505, 0.5621], ["O", 0.179, 0.3957, 0.4706], ["O", 0.977, 0.4593, 0.6111], ["O", 0.0838, 0.8553, 0.8396], ["O", 0.667, 0.7871, 0.6325], ["O", 0.4614, 0.6232, 0.6855], ["O", 0.2519, 0.9833, 0.9587], ["Ti", 0.5295, 0.3144, 0.6229], ["O", 0.6276, 0.8416, 0.4628], ["O", 0.4165, 0.8057, 0.9709], ["O", 0.6949, 0.4691, 0.5115], ["O", 0.9476, 0.5611, 0.5047], ["Ti", 0.8174, 0.5174, 0.4803], ["Nb", 0.3429, 0.874, 0.9332], ["O", 0.6409, 0.7004, 0.9756], ["O", 0.8707, 0.7927, 0.738], ["Nb", 0.8604, 0.5233, 0.6508], ["O", 0.5722, 0.0266, 0.5991], ["Ti", 0.7112, 0.2341, 0.5301], ["Ti", 0.2194, 0.619, 0.784], ["O", 0.7719, 0.7569, 0.8916], ["O", 0.6111, 0.2238, 0.6504], ["O", 0.2748, 0.3576, 0.8652], ["Ti", 0.9837, 0.7183, 0.517], ["Ti", 0.0684, 0.1662, 0.6791], ["Nb", 0.3993, 0.5193, 0.6415], ["O", 0.0951, 0.8085, 0.5002], ["O", 0.5485, 0.5437, 0.5531], ["O", 0.3701, 0.2552, 0.5305], ["O", 0.0939, 0.1407, 0.7302], ["O", 0.1252, 0.0593, 0.6444], ["Nb", 0.8185, 0.7437, 0.5963], ["Ti", 0.4438, 0.0658, 0.6345], ["Ti", 0.6553, 0.1257, 0.7559], ["Ti", 0.4711, 0.8498, 0.4755], ["O", 0.8127, 0.3532, 0.5601], ["O", 0.921, 0.1731, 0.6782], ["Nb", 0.9752, 0.8047, 0.7772], ["O", 0.4215, 0.8943, 0.4307], ["O", 0.5071, 0.1062, 0.7439], ["Ti", 0.7074, 0.7862, 0.5082], ["Nb", 0.4349, 0.7532, 0.7225], ["O", 0.5366, 0.7067, 0.5063], ["Nb", 0.1522, 0.1, 0.9305], ["O", 0.9571, 0.204, 0.5994], ["O", 0.9498, 0.7332, 0.5676], ["O", 0.723, 0.2018, 0.7179], ["O", 0.2754, 0.0154, 0.7555], ["O", 0.9104, 0.325, 0.973], ["Ti", 0.5566, 0.9857, 0.5474], ["O", 0.3287, 0.1981, 0.4635], ["Nb", 0.1789, 0.0134, 0.5958], ["O", 0.8081, 0.1188, 0.5468], ["Ti", 0.961, 0.3426, 0.5767], ["O", 0.6525, 0.1998, 0.8016], ["Ti", 0.6066, 0.6716, 0.6617], ["O", 0.0793, 0.6822, 0.7725], ["O", 0.2129, 0.1454, 0.5729], ["O", 0.6245, 0.8924, 0.8434], ["O", 0.8811, 0.4518, 0.44], ["O", 0.4725, 0.094, 0.8396], ["Nb", 0.3367, 0.3653, 0.4885], ["O", 0.7008, 0.7174, 0.557], ["O", 0.5697, 0.5432, 0.4444], ["O", 0.3529, 0.8534, 0.6954], ["O", 0.3635, 0.4001, 0.4303], ["O", 0.2718, 0.7659, 0.9034], ["O", 0.4424, 0.3912, 0.6651], ["O", 0.4537, 0.9435, 0.904], ["O", 0.0268, 0.3617, 0.5311], ["O", 0.805, 0.3684, 0.6567], ["Ti", 0.7346, 0.8627, 0.7233], ["Nb", 0.2945, 0.3353, 0.8146], ["Ti", 0.4934, 0.6988, 0.5658], ["O", 0.8098, 0.9085, 0.5987], ["O", 0.6105, 0.3099, 0.5721], ["O", 0.1559, 0.3508, 0.5999], ["O", 0.7671, 0.9299, 0.6816], ["O", 0.7237, 0.9071, 0.9498], ["Nb", 0.231, 0.7563, 0.5289], ["O", 0.2374, 0.466, 0.7884], ["O", 0.4908, 0.3173, 0.8875], ["O", 0.3471, 0.6724, 0.5554], ["Nb", 0.772, 0.747, 0.9474], ["O", 0.384, 0.424, 0.5963], ["O", 0.877, 0.9659, 0.8649], ["Nb", 0.6726, 0.4628, 0.5727], ["O", 0.4907, 0.6525, 0.6179], ["O", 0.2499, 0.2127, 0.9204], ["Ti", 0.5544, 0.5521, 0.4943], ["O", 0.8592, 0.7995, 0.5036], ["O", 0.4528, 0.28, 0.9549], ["O", 0.6227, 0.1558, 0.9712], ["O", 0.0551, 0.0889, 0.8203], ["Nb", 0.292, 0.3034, 0.5756], ["O", 0.05, 0.9371, 0.7676], ["O", 0.2989, 0.4535, 0.9414], ["O", 0.1317, 0.6568, 0.9785], ["O", 0.3532, 0.8783, 0.8361], ["O", 0.5645, 0.113, 0.4395], ["Ti", 0.7699, 0.2214, 0.6693], ["O", 0.0196, 0.9919, 0.5794]]}, "structure_after_r2scan": {"lattice_angstrom": [[11.782, 0.0, 0.0], [0.0, 11.782, 0.0], [0.0, 0.0, 35.51]], "sites_fractional": [["Ga", 0.9592, 0.9684, 0.4002], ["In", 0.2705, 0.2688, 0.4123], ["Ga", 0.008, 0.5223, 0.4158], ["In", 0.2254, 0.7208, 0.4292], ["Ga", 0.5044, 0.0055, 0.403], ["In", 0.7074, 0.2283, 0.4238], ["Ga", 0.4814, 0.4895, 0.407], ["In", 0.7476, 0.7697, 0.4209], ["As", 0.1079, 0.3744, 0.3767], ["As", 0.3786, 0.1298, 0.368], ["As", 0.1205, 0.8622, 0.3776], ["As", 0.3713, 0.6366, 0.3755], ["As", 0.6148, 0.3669, 0.3734], ["As", 0.8733, 0.1407, 0.3768], ["As", 0.621, 0.87, 0.3692], ["As", 0.8811, 0.6373, 0.3759], ["Ga", 0.9978, 0.2521, 0.3325], ["In", 0.2439, 0.9929, 0.332], ["Ga", 0.9988, 0.7486, 0.3323], ["In", 0.2462, 0.4992, 0.3336], ["Ga", 0.5013, 0.2506, 0.3297], ["In", 0.7539, 0.0048, 0.3315], ["Ga", 0.4955, 0.75, 0.3316], ["In", 0.7537, 0.5016, 0.3341], ["As", 0.1151, 0.125, 0.2903], ["As", 0.385, 0.375, 0.2903], ["As", 0.1151, 0.625, 0.2903], ["As", 0.385, 0.875, 0.2903], ["As", 0.6151, 0.125, 0.2903], ["As", 0.885, 0.375, 0.2903], ["As", 0.6151, 0.625, 0.2903], ["As", 0.885, 0.875, 0.2903], ["Ga", 0.0, 0.0, 0.2488], ["In", 0.25, 0.25, 0.2488], ["Ga", 0.0, 0.5, 0.2488], ["In", 0.25, 0.75, 0.2488], ["Ga", 0.5, 0.0, 0.2488], ["In", 0.75, 0.25, 0.2488], ["Ga", 0.5, 0.5, 0.2488], ["In", 0.75, 0.75, 0.2488], ["As", 0.1151, 0.375, 0.2074], ["As", 0.385, 0.125, 0.2074], ["As", 0.1151, 0.875, 0.2074], ["As", 0.385, 0.625, 0.2074], ["As", 0.6151, 0.375, 0.2074], ["As", 0.885, 0.125, 0.2074], ["As", 0.6151, 0.875, 0.2074], ["As", 0.885, 0.625, 0.2074], ["Ga", 0.0, 0.25, 0.1659], ["In", 0.25, 0.0, 0.1659], ["Ga", 0.0, 0.75, 0.1659], ["In", 0.25, 0.5, 0.1659], ["Ga", 0.5, 0.25, 0.1659], ["In", 0.75, 0.0, 0.1659], ["Ga", 0.5, 0.75, 0.1659], ["In", 0.75, 0.5, 0.1659], ["As", 0.1151, 0.125, 0.1244], ["As", 0.385, 0.375, 0.1244], ["As", 0.1151, 0.625, 0.1244], ["As", 0.385, 0.875, 0.1244], ["As", 0.6151, 0.125, 0.1244], ["As", 0.885, 0.375, 0.1244], ["As", 0.6151, 0.625, 0.1244], ["As", 0.885, 0.875, 0.1244], ["Ga", 0.9958, 0.9976, 0.0837], ["In", 0.2504, 0.2557, 0.0829], ["Ga", 0.0026, 0.4969, 0.0825], ["In", 0.2568, 0.745, 0.0813], ["Ga", 0.5015, 0.9984, 0.0849], ["In", 0.7483, 0.2519, 0.0807], ["Ga", 0.5055, 0.4948, 0.081], ["In", 0.7561, 0.7446, 0.0807], ["As", 0.1255, 0.3824, 0.039], ["As", 0.3898, 0.126, 0.0424], ["As", 0.1003, 0.862, 0.0441], ["As", 0.3932, 0.6177, 0.0381], ["As", 0.6302, 0.3865, 0.0357], ["As", 0.8791, 0.1151, 0.0399], ["As", 0.6233, 0.89, 0.0433], ["As", 0.8793, 0.6005, 0.04], ["Ga", 0.9965, 0.2516, 0.0054], ["In", 0.2143, 0.0231, 0.0161], ["Ga", 0.005, 0.7145, 0.0], ["In", 0.2331, 0.5302, 0.9923], ["Ga", 0.5173, 0.2424, 0.003], ["In", 0.7306, 0.0188, 0.992], ["Ga", 0.5282, 0.7472, 0.0056], ["In", 0.802, 0.4606, 0.981], ["Ti", 0.482, 0.1663, 0.48], ["O", 0.0023, 0.5344, 0.6765], ["O", 0.66, 0.1966, 0.8812], ["O", 0.3664, 0.1113, 0.6805], ["O", 0.1412, 0.6409, 0.5302], ["O", 0.8633, 0.8153, 0.8145], ["Ti", 0.5594, 0.2363, 0.8418], ["O", 0.788, 0.5815, 0.5988], ["O", 0.6047, 0.4779, 0.6215], ["Nb", 0.4045, 0.0273, 0.7227], ["O", 0.8603, 0.899, 0.428], ["O", 0.1028, 0.1382, 0.9807], ["O", 0.6139, 0.7835, 0.7082], ["O", 0.8254, 0.6012, 0.9478], ["O", 0.7152, 0.0006, 0.7569], ["O", 0.1069, 0.5979, 0.4492], ["Ti", 0.2268, 0.8336, 0.8557], ["Ti", 0.1205, 0.4916, 0.5047], ["O", 0.7237, 0.6045, 0.6742], ["O", 0.52, 0.3111, 0.4792], ["Ti", 0.1466, 0.1016, 0.7714], ["Ti", 0.3531, 0.3472, 0.9162], ["O", 0.174, 0.9867, 0.8895], ["O", 0.4505, 0.3313, 0.8131], ["O", 0.9055, 0.8022, 0.9729], ["O", 0.6883, 0.947, 0.5292], ["O", 0.3364, 0.6965, 0.7559], ["O", 0.3359, 0.008, 0.6131], ["O", 0.4632, 0.9926, 0.5019], ["Ti", 0.6776, 0.9781, 0.6387], ["Ti", 0.1123, 0.4601, 0.6448], ["O", 0.7536, 0.252, 0.4792], ["O", 0.2443, 0.55, 0.6487], ["Nb", 0.8802, 0.0934, 0.5883], ["Ti", 0.4857, 0.9617, 0.8537], ["O", 0.3172, 0.7792, 0.4818], ["Ti", 0.7764, 0.8663, 0.8545], ["Nb", 0.029, 0.0213, 0.8598], ["O", 0.4858, 0.8986, 0.7519], ["O", 0.7394, 0.6502, 0.4745], ["O", 0.4103, 0.2327, 0.6108], ["O", 0.6908, 0.3837, 0.9382], ["O", 0.2386, 0.6981, 0.8312], ["O", 0.1277, 0.3317, 0.6709], ["O", 0.891, 0.7132, 0.6407], ["O", 0.7786, 0.1179, 0.6318], ["Nb", 0.6082, 0.2645, 0.9264], ["O", 0.2233, 0.2271, 0.7954], ["O", 0.0256, 0.1342, 0.9013], ["O", 0.252, 0.4384, 0.5338], ["O", 0.5513, 0.0022, 0.6673], ["O", 0.2136, 0.8994, 0.5615], ["O", 0.5851, 0.1539, 0.5248], ["O", 0.4259, 0.5135, 0.4957], ["O", 0.498, 0.8662, 0.564], ["O", 0.1923, 0.3981, 0.4705], ["O", 0.9806, 0.4843, 0.6109], ["O", 0.0816, 0.8749, 0.8372], ["O", 0.6716, 0.8113, 0.6327], ["O", 0.4649, 0.6461, 0.6859], ["O", 0.2536, 0.9888, 0.9576], ["Ti", 0.5353, 0.3329, 0.6227], ["O", 0.6306, 0.8525, 0.4625], ["O", 0.4184, 0.8094, 0.9718], ["O", 0.6932, 0.4585, 0.5103], ["O", 0.9463, 0.5818, 0.5068], ["Ti", 0.822, 0.5211, 0.484], ["Nb", 0.3499, 0.8811, 0.934], ["O", 0.6422, 0.7056, 0.9742], ["O", 0.8736, 0.8152, 0.7386], ["Nb", 0.8649, 0.5481, 0.6503], ["O", 0.5771, 0.0471, 0.5993], ["Ti", 0.7025, 0.2585, 0.5255], ["Ti", 0.2224, 0.6403, 0.7855], ["O", 0.7777, 0.7648, 0.8904], ["O", 0.6162, 0.2455, 0.6516], ["O", 0.2786, 0.3672, 0.8662], ["Ti", 0.9849, 0.7369, 0.5171], ["Ti", 0.0751, 0.1873, 0.6782], ["Nb", 0.4023, 0.5406, 0.6425], ["O", 0.0969, 0.8253, 0.4991], ["O", 0.5673, 0.5676, 0.5524], ["O", 0.3768, 0.2735, 0.5318], ["O", 0.1001, 0.1611, 0.7293], ["O", 0.128, 0.0812, 0.6429], ["Nb", 0.8234, 0.7699, 0.5964], ["Ti", 0.4454, 0.087, 0.6337], ["Ti", 0.6606, 0.147, 0.7559], ["Ti", 0.4739, 0.8593, 0.4751], ["O", 0.8222, 0.3836, 0.56], ["O", 0.9281, 0.1964, 0.6771], ["Nb", 0.9806, 0.8251, 0.7777], ["O", 0.4213, 0.9004, 0.4305], ["O", 0.5131, 0.1286, 0.7425], ["Ti", 0.711, 0.8047, 0.5079], ["Nb", 0.4388, 0.7747, 0.7234], ["O", 0.5382, 0.7241, 0.507], ["Nb", 0.154, 0.1092, 0.9305], ["O", 0.959, 0.2322, 0.5985], ["O", 0.9555, 0.7607, 0.5676], ["O", 0.7323, 0.224, 0.7187], ["O", 0.2827, 0.037, 0.7553], ["O", 0.9113, 0.3292, 0.9734], ["Ti", 0.5625, 0.002, 0.5476], ["O", 0.3346, 0.2043, 0.4647], ["Nb", 0.1797, 0.0373, 0.5938], ["O", 0.804, 0.1504, 0.5477], ["Ti", 0.9702, 0.3695, 0.575], ["O", 0.6557, 0.2174, 0.8017], ["Ti", 0.6102, 0.6956, 0.6618], ["O", 0.0806, 0.7002, 0.7731], ["O", 0.2151, 0.1712, 0.5723], ["O", 0.6248, 0.9037, 0.8443], ["O", 0.8869, 0.4598, 0.4439], ["O", 0.4758, 0.108, 0.8408], ["Nb", 0.3503, 0.3761, 0.4885], ["O", 0.7108, 0.7415, 0.5571], ["O", 0.5692, 0.5617, 0.4421], ["O", 0.3577, 0.8737, 0.6955], ["O", 0.3723, 0.404, 0.4309], ["O", 0.2723, 0.7811, 0.9033], ["O", 0.4458, 0.4129, 0.6655], ["O", 0.4592, 0.9562, 0.9052], ["O", 0.0348, 0.3874, 0.5286], ["O", 0.8092, 0.392, 0.6576], ["Ti", 0.7383, 0.8848, 0.724], ["Nb", 0.2973, 0.3525, 0.8156], ["Ti", 0.4952, 0.7149, 0.5652], ["O", 0.8141, 0.9339, 0.599], ["O", 0.6158, 0.3268, 0.5732], ["O", 0.1571, 0.3777, 0.5981], ["O", 0.7704, 0.9537, 0.6824], ["O", 0.7266, 0.9135, 0.9479], ["Nb", 0.2324, 0.7761, 0.5283], ["O", 0.2444, 0.4881, 0.7911], ["O", 0.4954, 0.3258, 0.8879], ["O", 0.3478, 0.6939, 0.5564], ["Nb", 0.7742, 0.7524, 0.9467], ["O", 0.3898, 0.4465, 0.5964], ["O", 0.8765, 0.982, 0.8663], ["Nb", 0.6811, 0.4794, 0.5741], ["O", 0.4968, 0.6684, 0.618], ["O", 0.2564, 0.2187, 0.9217], ["Ti", 0.571, 0.5698, 0.4922], ["O", 0.8613, 0.8115, 0.4995], ["O", 0.4579, 0.2868, 0.9553], ["O", 0.6268, 0.1616, 0.9713], ["O", 0.0521, 0.1061, 0.8186], ["Nb", 0.2956, 0.3299, 0.5747], ["O", 0.0572, 0.9549, 0.7662], ["O", 0.3028, 0.4597, 0.9425], ["O", 0.1295, 0.6589, 0.9778], ["O", 0.3517, 0.8999, 0.8363], ["O", 0.5661, 0.1143, 0.4375], ["Ti", 0.7754, 0.2448, 0.6697], ["O", 0.0201, 0.0213, 0.5775]]}, "definitions": "The barrier for holes is the channel's valence edge less the insulator's, and that for electrons is the insulator's conduction edge less the channel's. By our own rule, the glass's valence edge passes over one filled level for every 20 anions, which in oxides usually puts it 0.2 to 0.7 eV under the highest, and with nitrogen can put it further. Its conduction edge passes over up to as many empty levels that are spread over fewer than ten atoms.", "run_times": ["r²SCAN and HSE06 on the channel's crystal in our DFT code (8 atoms): 279 s on 16 vCPUs (AMD EPYC).", "melt, quench and vibrations of the glass with PET-MAD, 6 runs (96 atoms): 1,550 to 1,651 s each on 4 vCPUs (AMD EPYC).", "r²SCAN relaxation of the glass in our DFT code, 6 runs (96 atoms): 234 to 542 s each on 16 vCPUs (AMD EPYC).", "levels of the glass in our DFT code, once with HSE06 and twice with dielectric-dependent PBE0, 6 runs (96 atoms): 279 to 1,022 s each on 16 vCPUs (AMD EPYC, Intel Xeon).", "melt and quench of the insulator on the channel with PET-MAD, 10 runs (244 atoms): 596 to 1,836 s each on 16 vCPUs (AMD EPYC, Intel Xeon).", "r²SCAN relaxation of the stack in our DFT code, 10 runs (244 atoms): 278 to 617 s each on 16 vCPUs (AMD EPYC, Intel Xeon)."]}